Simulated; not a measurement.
{"formula": "CsKMnF4", "space_group": "I4mm", "property": "band gap", "method": {"name": "HSE06, without phonons or spin–orbit coupling", "program": "dft"}, "notes": ["Whether the gap is direct is judged in the zone of the magnetic cell, which is twice as large as the crystal's primitive cell and folds its bands.", "Excitations within a partly filled d shell can absorb light far below this gap.", "The remaining notes are on the crystal's structure and ground state.", "r²SCAN+U can choose the wrong magnetic order, or give one to a crystal that really has none."], "values": {"band_gap_eV": 4.94, "gap_type": "indirect", "least_direct_gap_eV": 5.01, "sizes_of_the_largest_moments_within_atomic_spheres_μB": {"Mn": 4.23}}, "structure": {"cell": {"a": 4.262, "c": 14.153}, "sites": [["Cs", "2a", 0, 0, 0], ["K", "2a", 0, 0, 0.288], ["Mn", "2a", 0, 0, 0.6528], ["F", "2a", 0, 0, 0.5027], ["F", "2a", 0, 0, 0.8], ["F", "4b", 0, 0.5, 0.1593]], "relaxed_in": "r²SCAN+U (U = 1.7 eV on Mn)", "starting_structure": "a calculated one from the Alexandria database"}, "ground_state": {"method": "r²SCAN+U", "program": "dft", "energy_above_hull_meV_per_atom": 17, "band_gap_eV": 3.95, "magnetic_order": "antiferromagnetic"}, "notes_on_the_results": {"on_the_method": {"known_error": "We have no test on such salts of divalent manganese, and in our tests on ten ionic halides without moments, to which it gave 4 to 6 eV, HSE06 was 1.1 to 2.6 eV narrower than the measured band gap."}}, "run_times": {"this_property": ["HSE06 single point with band energies (14 atoms, 3×3×3 k-mesh, bands at 6 k-points, spin-polarised): 67 s on 16 vCPUs (Intel Xeon)."]}}